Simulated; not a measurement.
{"formula": "NaCr3V2Se8", "space_group": "C2/m", "property": "orbital make-up of the electronic states", "method": {"name": "r²SCAN, with Löwdin's projections of the states", "program": "our DFT code", "known_error": "In our tests on 61 crystals, our DFT code and VASP agreed within 0.05 eV on a centre and 1 point on a share nine times in ten, but another choice of orbitals often changes a share by 10 to 60% of itself, and typically moves a centre by 0.1 eV, or by 0.3 for an early metal's d and 0.7 for a metal's p."}, "notes": ["Our DFT code projects the states on free atoms' orbitals, made orthogonal by Löwdin's method, and our own script averages over energy, so counts and shares are approximate.", "A shell's centre is the mean energy of the middle 80% of its filled states, over all its element's atoms, and its marks are the means around their 10% and 90% points. Its count includes its share of the bonds, so a formally empty shell has one too.", "Energies are from the valence-band top, and states are counted down to −17 eV. A shell may have gaps between its marks, so its centre is a mean and needn't be a level. Weight in a distant band can pull a mark far out, and the centre too.", "The shares of the highest filled and the lowest empty state are means over any states that are degenerate with them. Those within 0.3 eV can differ, since a flatter band nearby can outweigh that state.", "The rest of the states lies in shells that aren't named, such as most elements' outer s, or in no orbital, as between the atoms. Most metals' empty p shells aren't projected on, so their neighbours' counts and shares take in part of that weight.", "These states are calculated without spin–orbit coupling, which would split Se 4p.", "The remaining notes are on the crystal's structure and ground state.", "r²SCAN can choose the wrong magnetic order, or give one to a crystal that really has none."], "caution": "The crystal's structure or ground state is in some doubt; see the notes after the results.", "structure": {"cell": {"a": 19.055, "b": 3.668, "c": 8.891, "beta": 107.88}, "sites": [["Na", "2a", 0, 0, 0], ["Cr", "2d", 0, 0.5, 0.5], ["Cr", "4i", 0.1564, 0, 0.4664], ["V", "4i", 0.2102, 0, 0.8542], ["Se", "4i", 0.0798, 0, 0.6476], ["Se", "4i", 0.262, 0, 0.3427], ["Se", "4i", 0.3388, 0, 0.0115], ["Se", "4i", 0.4231, 0, 0.6924]], "relaxed_in": "r²SCAN", "starting_structure": "a calculated one, made by putting other elements into a structure from the Materials Project or the Crystallography Open Database and relaxing it with the learned potential PET-OMat"}, "values": {"filled_shells": {"Cr 3d": {"electrons_per_atom": 4.7, "centre_eV": -2.32, "lower_mark_eV": -4.9, "upper_mark_eV": -1.1}, "V 3d": {"electrons_per_atom": 3.7, "centre_eV": -1.84, "lower_mark_eV": -4.7, "upper_mark_eV": -0.4}, "Se 4p": {"electrons_per_atom": 4.7, "centre_eV": -3.1, "lower_mark_eV": -5.0, "upper_mark_eV": -1.2}}, "shares_within_0.3_eV_of_the_valence_band_top_percent": {"Se 4p": 50, "V 3d": 39, "Cr 3d": 9, "the rest": 3}, "shares_within_0.3_eV_of_the_conduction_band_bottom_percent": {"V 3d": 58, "Se 4p": 22, "Cr 3d": 16, "the rest": 4}, "shares_of_the_highest_filled_state_percent": {"Se 4p": 53, "V 3d": 39, "Cr 3d": 5, "the rest": 3}, "shares_of_the_lowest_empty_state_percent": {"V 3d": 45, "Cr 3d": 24, "Se 4p": 22, "the rest": 9}, "other_spins_edge_below_the_valence_band_top_eV": 0.28, "other_spins_edge_above_the_conduction_band_bottom_eV": 0.62, "top_and_bottom_have_opposite_spins": false}, "ground_state": {"method": "r²SCAN", "program": "our DFT code", "energy_above_hull_meV_per_atom": 22, "magnetic_order": "ferromagnetic"}, "notes_on_the_results": {"notes": ["The remaining notes are on the crystal's structure and ground state.", "Without a U, the gap in r²SCAN of a compound with moments on an open d shell can be several times too narrow."]}, "run_times": {"this_property": ["Our DFT code, r²SCAN single point with density of states (14 atoms, 256 k-points, 1,792-point k-mesh for the density of states, spin-polarised): 7.6 min on 16 vCPUs (Intel Xeon)."]}}